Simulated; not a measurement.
{"formula": "Zr5PdZn4", "space_group": "P4/mmm", "property": "relaxed structure and formation energy", "method": {"name": "r²SCAN", "program": "dft", "known_error": "On alloys and other crystals with few anions or none in our tests, it missed measured formation enthalpies by 0.05 eV per atom and volumes by 1.5% on average. Its competing phases and elements may have used any of our builds. Put on one zero, their energies agreed within 0.13 meV per atom in nine of ten, but about one magnetic run in fifty ended in another state."}, "notes": ["A learned potential took the relaxation's first steps, and DFT finished it. No distortion of lower symmetry was looked for, except any that an order of spins or orbitals brings, so the crystal may be unstable against one.", "The hull is built from a list of measured and predicted phases of these elements, in the same method. Most of those were relaxed by a learned potential and then loosely by DFT, which in a few left the potential's cell as it was.", "In our tests the cohesive energies of 22 transition metals missed by 0.4 eV per atom on average, and a compound carries its elements' errors in proportion.", "The states at the Fermi level are averaged over about 0.1 eV.", "A label such as Zr1 counts that element's sites, in the structure's order.", "The formation energy is relative to ω-Zr (lower in r²SCAN than its usual form), fcc Pd (ferromagnetic in r²SCAN, unlike the real metal; the moments lower that metal by about 10 meV per Pd atom) and hcp Zn.", "Our list of phases has no other structure of this formula, so none was compared."], "caution": "Some of these results are doubtful; see the notes after them.", "values": {"formation_energy_eV_per_atom": -0.367, "energy_above_hull_meV_per_atom": 27, "cohesive_energy_eV_per_atom": 4.21, "band_gap_eV": 0.0, "states_at_fermi_level_per_eV_per_atom": 0.43, "unenhanced_sommerfeld_coefficient_mJ_per_K2_per_mol_of_atoms": 1.02, "density_g_per_cm3": 7.43, "volume_Å3_per_atom": 18.41, "magnetic_order": "ferromagnetic", "kind_of_order_is_decided_in_this_method": false, "net_moment_μB_per_formula_unit": 0.8, "dimensions_of_bonding": 3, "is_polar": false, "nearest_neighbours_Å": {"Zr–Zn": 2.88, "Zr–Pd": 2.89}, "neighbours": {"Zr1": "8 Zn at 2.88 Å and 6 Zr (2 at 3.32 and 4 at 3.33 Å)", "Zr2": "8 Zn at 2.88 Å and 6 Zr (1 at 3.32 and 5 at 3.33 Å)", "Zr3": "4 Zn at 2.88 Å, 4 Pd at 2.89 Å and 6 Zr (5 at 3.33 and 1 at 3.36 Å)", "Pd": "8 Zr at 2.89 Å, 4 Pd at 3.33 Å and 2 Zn at 3.35 Å", "Zn1": "8 Zr at 2.88 Å and 6 Zn (2 at 3.32 and 4 at 3.33 Å)", "Zn2": "8 Zr at 2.88 Å, 5 Zn (1 at 3.32 and 4 at 3.33 Å) and 1 Pd at 3.35 Å"}, "lowest_mixture_of_other_formulas": [{"formula": "ZrZn", "space_group": "Pm-3m", "share_of_atoms": 0.8, "formation_energy_eV_per_atom": -0.322, "structure_is_from": "the Materials Project"}, {"formula": "ZrPd", "space_group": "Cmcm", "share_of_atoms": 0.2, "formation_energy_eV_per_atom": -0.68, "structure_is_from": "the Materials Project"}], "energy_above_that_mixture_meV_per_atom": 27}, "structure": {"cell": {"a": 3.325, "c": 16.648}, "sites": [["Zr", "1a", 0, 0, 0], ["Zr", "2g", 0, 0, 0.1994], ["Zr", "2g", 0, 0, 0.3992], ["Pd", "1d", 0.5, 0.5, 0.5], ["Zn", "2h", 0.5, 0.5, 0.0997], ["Zn", "2h", 0.5, 0.5, 0.2989]], "relaxed_in": "r²SCAN", "before_relaxation": {"source": "a calculated one from the Alexandria database", "space_group": "P4/mmm", "cell": {"a": 3.335, "c": 16.809}, "sites": [["Zr", "1a", 0, 0, 0], ["Zr", "2g", 0, 0, 0.1992], ["Zr", "2g", 0, 0, 0.3987], ["Pd", "1d", 0.5, 0.5, 0.5], ["Zn", "2h", 0.5, 0.5, 0.0996], ["Zn", "2h", 0.5, 0.5, 0.2987]]}}, "notes_on_the_results": {"notes": ["The relaxed crystal is itself among the listed phases, one from Alexandria.", "The magnetic order is undecided, since the lowest states are too close to rank with confidence. DFT often gives a metal weak moments that the real one lacks, so this one's may not be real."]}, "run_times": {"relaxation_and_ground_state": ["The learned potential PET-MAD, first guess at the structure, which DFT may not use (10 atoms): 13 s on 4 vCPUs (AMD EPYC).", "r²SCAN single point, 4 runs (10 atoms): from 12 s (256 k-points, light settings) to 60 s (256 k-points, spin-polarised, light settings) on 4 vCPUs (AMD EPYC), summing to 1.8 min.", "r²SCAN single point, 12 runs (spin-polarised): from 14 s to 35 s (both of those: 20 atoms, 128 k-points, light settings) on 16 vCPUs (AMD EPYC), summing to 4.8 min.", "r²SCAN relaxation (10 atoms, 256 k-points, spin-polarised, 6 steps): 19 s on 16 vCPUs (AMD EPYC).", "r²SCAN single point with band energies (10 atoms, 484 k-points, bands at 141 k-points, spin-polarised): 18 s on 16 vCPUs (AMD EPYC).", "Together these used 94 vCPU-minutes."]}}